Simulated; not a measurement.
{"formula": "SnS2", "space_group": "P6_3mc", "property": "shifts of the vibrations at Γ with pressure", "method": {"name": "harmonic modes at Γ, from force constants by displacements in r²SCAN+rVV10, in cells with 2% less and more volume, with the shape and atoms relaxed", "program": "The DFT code, with our own scripts for the modes and their slopes", "known_error": "In our tests on 14 insulators without moments, half of 62 measured slopes, all under 10 cm⁻¹ per GPa, were met within 0.4, and nine in ten within 1.1."}, "notes": ["A Grüneisen parameter is −d ln ν/d ln V, and a slope is that times the frequency over the bulk modulus, both at zero pressure and 0 K.", "Under 50 cm⁻¹ neither a Grüneisen parameter nor a slope counts as a value, since a small error in the forces can change them much.", "In our tests, two codes' Grüneisen parameters differed by up to 0.15 for lines above 170 cm⁻¹, and mostly by up to 0.4 for those from 90 to 150, and none under 90 was compared. For a line near 90 cm⁻¹ that pressure softens fast, they were −5.9 and −4.4.", "Polar modes are taken at their transverse frequencies.", "The values leave out spin–orbit coupling.", "The remaining notes are on the crystal's structure and ground state.", "The gap in r²SCAN+rVV10 is typically 20 to 30% too narrow, by our tests."], "structure": {"cell": {"a": 3.661, "c": 11.943}, "sites": [["Sn", "2b", "1/3", "2/3", 0], ["S", "2a", 0, 0, 0.1227], ["S", "2b", "1/3", "2/3", 0.3774]], "relaxed_in": "r²SCAN+rVV10", "starting_structure": "a calculated one from the Materials Project"}, "values": {"highest_mode_slope_cm-1_per_GPa": 4.0, "highest_mode_gruneisen_parameter": 0.28, "least_gruneisen_parameter_of_modes_from_50_cm-1": 0.1, "modes": [{"frequency_cm-1": 27, "symmetry": "E2", "allowed_in": "Raman", "gruneisen_parameter": null, "slope_cm-1_per_GPa": null, "kinetic_energy_and_motion": "Sn 68%, S 32%"}, {"frequency_cm-1": 46, "symmetry": "B1", "allowed_in": "neither Raman nor infrared", "gruneisen_parameter": null, "slope_cm-1_per_GPa": null, "kinetic_energy_and_motion": "Sn 66%, S 34%"}, {"frequency_cm-1": 199, "symmetry": "E2", "allowed_in": "Raman", "gruneisen_parameter": 0.25, "slope_cm-1_per_GPa": 1.9, "kinetic_energy_and_motion": "S 99%"}, {"frequency_cm-1": 206, "symmetry": "E1", "allowed_in": "Raman and infrared", "gruneisen_parameter": 0.57, "slope_cm-1_per_GPa": 4.7, "kinetic_energy_and_motion": "S 96%"}, {"frequency_cm-1": 209, "symmetry": "E1", "allowed_in": "Raman and infrared", "gruneisen_parameter": 0.49, "slope_cm-1_per_GPa": 4.1, "kinetic_energy_and_motion": "S 69%, Sn 31%; stretches Sn–S"}, {"frequency_cm-1": 215, "symmetry": "E2", "allowed_in": "Raman", "gruneisen_parameter": 0.74, "slope_cm-1_per_GPa": 6.3, "kinetic_energy_and_motion": "S 69%, Sn 31%; stretches Sn–S"}, {"frequency_cm-1": 313, "symmetry": "B1", "allowed_in": "neither Raman nor infrared", "gruneisen_parameter": 0.23, "slope_cm-1_per_GPa": 2.9, "kinetic_energy_and_motion": "S 100%"}, {"frequency_cm-1": 317, "symmetry": "A1", "allowed_in": "Raman and infrared", "gruneisen_parameter": 0.43, "slope_cm-1_per_GPa": 5.5, "kinetic_energy_and_motion": "S 100%"}, {"frequency_cm-1": 344, "symmetry": "A1", "allowed_in": "Raman and infrared", "gruneisen_parameter": 0.1, "slope_cm-1_per_GPa": 1.3, "kinetic_energy_and_motion": "S 65%, Sn 35%; stretches Sn–S"}, {"frequency_cm-1": 362, "symmetry": "B1", "allowed_in": "neither Raman nor infrared", "gruneisen_parameter": 0.28, "slope_cm-1_per_GPa": 4.0, "kinetic_energy_and_motion": "S 66%, Sn 34%; stretches Sn–S"}], "bulk_modulus_GPa": 25, "percent_change_of_axes_for_1_percent_of_volume": {"a": 0.09, "c": 0.82}}, "measured": ["Measured on SnS2 (P-3m1): bulk modulus 27.9 GPa.", "Measured on SnS2 (berndtite, P-3m1): bulk modulus 29 GPa (single crystal, isothermal, linear P-V fit to 5 GPa, static compression)."], "ground_state": {"method": "r²SCAN+rVV10", "program": "dft", "energy_above_hull_meV_per_atom": 0, "magnetic_order": "none"}, "notes_on_the_results": {"notes": ["A separate calculation of its harmonic spectrum, by frozen waves, found no imaginary mode at its own wavevectors."]}, "run_times": {"this_property": ["r²SCAN+rVV10 relaxation in a fixed cell, 5 runs (6 atoms, 400 k-points): from 8 s (2 steps) to 21 s (4 steps) on 4 vCPUs (AMD EPYC), summing to 61 s.", "r²SCAN+rVV10 finite-difference Γ-point phonons with their ground state, 3 runs (6 atoms, 192 k-points): 18 to 20 s each on 16 vCPUs (AMD EPYC), summing to 58 s.", "Together these used 20 vCPU-minutes."]}}